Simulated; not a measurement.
{"formula": "BaMg2Se3", "space_group": "Immm", "property": "electric field gradients and quadrupole couplings", "method": {"name": "r²SCAN+rVV10", "program": "dft", "known_error": "In our tests on 74 crystals, 83 quadrupole couplings of various elements lay typically 10% from the measured ones, and within 25% four times in five, though small ones can be far off."}, "notes": ["The gradients are for atoms at rest. Vzz is the tensor's principal value of largest size. A coupling is the size of eQVzz/h, for the isotope's tabulated quadrupole moment Q (Stone, IAEA, INDC(NDS)-0833, 2021). A site's number counts its element's sites in the structure's order.", "The remaining notes are on the crystal's structure and ground state.", "The gap in r²SCAN+rVV10 is typically 20 to 30% too narrow, by our tests."], "structure": {"cell": {"a": 4.222, "b": 5.46, "c": 13.593}, "sites": [["Ba", "2a", 0, 0, 0], ["Mg", "4i", 0, 0, 0.31], ["Se", "2c", 0.5, 0.5, 0], ["Se", "4j", 0.5, 0, 0.1963]], "relaxed_in": "r²SCAN+rVV10", "starting_structure": "a calculated one from the Alexandria database"}, "values": {"sites": {"Ba": {"Vzz_1e21_V_per_m2": 2.42, "asymmetry": 0.44, "isotope": "137Ba", "quadrupole_coupling_size_MHz": 13.8, "highest_NQR_line_MHz": 7.12}, "Mg": {"Vzz_1e21_V_per_m2": -0.52, "asymmetry": 0.07, "Vzz_axis": "along c (towards a neighbouring Se)", "isotope": "25Mg", "quadrupole_coupling_size_MHz": 2.5, "highest_NQR_line_MHz": 0.75}, "Se1": {"Vzz_1e21_V_per_m2": 7.09, "asymmetry": 0.37}, "Se2": {"Vzz_1e21_V_per_m2": -1.84, "asymmetry": 0.62}}}, "ground_state": {"method": "r²SCAN+rVV10", "program": "dft", "energy_above_hull_meV_per_atom": 34, "magnetic_order": "none"}, "run_times": {"this_property": ["r²SCAN+rVV10 single point with electric field gradients (6 atoms, 240 k-points): 18 s on 4 vCPUs (AMD EPYC)."]}}